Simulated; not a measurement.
{"formula": "Y2MgCrO6", "space_group": "P-1", "property": "orbital make-up of the electronic states", "method": {"name": "r²SCAN+U (U = 1 eV on Cr), with Löwdin's projections of the states", "program": "our DFT code", "known_error": "In our tests on eleven compounds of Cr to Ni, VASP's U, which acts on other orbitals than our DFT code's, gave the d states 1 to 9 points more of the valence edge, in one made the lowest empty state another band's, and moved the d states' centre up by up to 0.4 eV and the anion's p down by up to 0.6 in the five where those were compared, while another choice of orbitals often changes a share by 10 to 60% of itself."}, "notes": ["Our DFT code projects the states on free atoms' orbitals, made orthogonal by Löwdin's method, and our own script averages over energy, so counts and shares are approximate.", "A shell's centre is the mean energy of the middle 80% of its filled states, over all its element's atoms, and its marks are the means around their 10% and 90% points. Its count includes its share of the bonds, so a formally empty shell has one too.", "What a shell has below the lowest energy that is counted, as in the 2s bands of N, O and F, is left out, so its count can be short.", "Energies are from the valence-band top, and states are counted down to −12 eV. A shell may have gaps between its marks, so its centre is a mean and needn't be a level. Weight in a distant band can pull a mark far out, and the centre too.", "The U lowers the filled states of the shell that it acts on and raises the empty ones, so these figures depend on its size.", "The shares of the highest filled and the lowest empty state are means over any states that are degenerate with them. Those within 0.3 eV can differ, since a flatter band nearby can outweigh that state.", "The rest of the states lies in shells that aren't named, such as most elements' outer s, or in no orbital, as between the atoms. Most metals' empty p shells aren't projected on, so their neighbours' counts and shares take in part of that weight.", "The d shell of Y is wide enough to take in part of the neighbours' states, so its weight in the filled states can be too high.", "The remaining notes are on the crystal's structure and ground state.", "r²SCAN+U can choose the wrong magnetic order, or give one to a crystal that really has none."], "caution": "The crystal's structure or ground state is in some doubt; see the notes after the results.", "values": {"filled_shells": {"Y 4d": {"electrons_per_atom": 1.2, "centre_eV": -3.22, "lower_mark_eV": -4.9, "upper_mark_eV": -1.2}, "Cr 3d": {"electrons_per_atom": 3.9, "centre_eV": -3.08, "lower_mark_eV": -5.0, "upper_mark_eV": -0.2}, "O 2p": {"electrons_per_atom": 5.0, "centre_eV": -2.7, "lower_mark_eV": -4.7, "upper_mark_eV": -1.1}}, "shares_within_0.3_eV_of_the_valence_band_top_percent": {"Cr 3d": 49, "O 2p": 43, "Y 4d": 4, "the rest": 4}, "shares_within_0.3_eV_of_the_conduction_band_bottom_percent": {"Cr 3d": 67, "O 2p": 26, "Y 4d": 3, "the rest": 4}, "shares_of_the_highest_filled_state_percent": {"Cr 3d": 47, "O 2p": 46, "Y 4d": 4, "the rest": 3}, "shares_of_the_lowest_empty_state_percent": {"Cr 3d": 71, "O 2p": 21, "Y 4d": 5, "the rest": 4}}, "structure": {"cell": {"a": 5.314, "b": 5.381, "c": 5.362, "alpha": 91.33, "beta": 119.1, "gamma": 119.15}, "sites": [["Y", "2i", 0.4977, 0.7252, 0.2472], ["Mg", "1a", 0, 0, 0], ["Cr", "1g", 0, 0.5, 0.5], ["O", "2i", 0.1204, 0.3187, 0.8103], ["O", "2i", 0.1299, 0.3216, 0.3238], ["O", "2i", 0.4727, 0.8461, 0.7417]], "relaxed_in": "r²SCAN+U (U = 1 eV on Cr)", "starting_structure": "a calculated one from the Alexandria database"}, "ground_state": {"method": "r²SCAN+U", "program": "our DFT code", "energy_above_hull_meV_per_atom": 54, "magnetic_order": "antiferromagnetic", "kind_of_order_is_decided_in_this_method": false}, "notes_on_the_results": {"notes": ["The remaining notes are on the crystal's structure and ground state.", "Another structure of this formula, one from our own calculations in space group P2_1/c, lies 51 meV per atom below the crystal.", "The magnetic order is undecided, since the lowest states are too close to rank with confidence.", "The gap depends on the order: in r²SCAN+U and on the same k-points, another state, with a net moment of 2.0 μB per formula unit, has a gap that is 0.29 eV narrower.", "The electrons with a U may settle in several states, and this is the lowest that a search found in this cell.", "In our tests on oxides of tetravalent or pentavalent Cr, so narrow a gap in r²SCAN with a U was typically a quarter of HSE06's. So it may be several times too narrow, though the only one that we could set against measurement was too wide."]}, "run_times": {"this_property": ["Our DFT code, r²SCAN+U single point with density of states (20 atoms, 196 k-points, 1,008-point k-mesh for the density of states, spin-polarised): 3.0 min on 16 vCPUs (AMD EPYC)."]}}